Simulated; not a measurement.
{"formula": "La2Co3", "space_group": "Immm", "property": "orbital make-up of the electronic states", "method": {"name": "r²SCAN, with Löwdin's projections of the states", "program": "our DFT code", "known_error": "In our tests on 61 crystals, our DFT code and VASP agreed within 0.05 eV on a centre and 1 point on a share nine times in ten, but another choice of orbitals often changes a share by 10 to 60% of itself, and typically moves a centre by 0.1 eV, or by 0.3 for an early metal's d and 0.7 for a metal's p."}, "notes": ["Our DFT code projects the states on free atoms' orbitals, made orthogonal by Löwdin's method, and our own script averages over energy, so counts and shares are approximate.", "A shell's centre is the mean energy of the middle 80% of its filled states, over all its element's atoms, and its marks are the means around their 10% and 90% points. Its count includes its share of the bonds, so a formally empty shell has one too.", "Energies are from the Fermi level, and states are counted down to −12 eV, or −17 for La 5d. A shell may have gaps between its marks, so its centre is a mean and needn't be a level. Weight in a distant band can pull a mark far out, and the centre too.", "Densities of states are of both spins, and are converged to about 5%, except beside narrow peaks and in dips. Those at the Fermi level are averaged over about 0.1 eV, so beside a steep edge they take in its tail.", "The rest of the states lies in shells that aren't named, such as most elements' outer s, or in no orbital, as between the atoms. Most metals' empty p shells aren't projected on, so their neighbours' counts and shares take in part of that weight.", "The d shell of La is wide enough to take in part of the neighbours' states, so its weight in the filled states and at the Fermi level can be too high.", "The f shell of La is empty in the free atom, so its count is mixed in from other states, and its weight in the filled states and at the Fermi level depends much on the projection.", "The remaining notes are on the crystal's structure and ground state.", "r²SCAN puts the magnetic metals Cr, Fe and Co too low in energy beside many of their compounds, so one that has been made can seem unstable, most of all where that element is among its competing phases.", "r²SCAN can give a metal moments that are too large, or that the real one lacks, and can choose the wrong order."], "structure": {"cell": {"a": 4.333, "b": 4.781, "c": 9.59}, "sites": [["La", "4i", 0, 0, 0.3152], ["Co", "2b", 0, 0.5, 0.5], ["Co", "4g", 0, 0.2514, 0]], "relaxed_in": "r²SCAN", "starting_structure": "a calculated one from the Alexandria database"}, "values": {"filled_shells": {"La 5d": {"electrons_per_atom": 2.5, "centre_eV": -2.03, "lower_mark_eV": -4.1, "upper_mark_eV": -0.5}, "La 4f": {"electrons_per_atom": 0.2, "centre_eV": -1.52, "lower_mark_eV": -3.3, "upper_mark_eV": -0.3}, "Co 3d": {"electrons_per_atom": 7.7, "centre_eV": -2.3, "lower_mark_eV": -3.8, "upper_mark_eV": -0.9}}, "states_at_the_fermi_level_per_eV_per_atom": 0.57, "mean_states_per_eV_per_atom_in_ranges_from_the_fermi_level": {"−1.5 to 0 eV": 1.15, "−0.3 to 0 eV": 0.66, "0 to 0.3 eV": 0.67, "0 to 1.5 eV": 1.16}, "shares_at_the_fermi_level_percent": {"Co 3d": 45, "La 5d": 32, "La 4f": 4, "the rest": 18}, "states_at_the_fermi_level_per_eV_per_atom_of_its_element": {"La 5d": 0.47, "La 4f": 0.061, "Co 3d": 0.44}}, "ground_state": {"method": "r²SCAN", "program": "our DFT code", "energy_above_hull_meV_per_atom": 38, "magnetic_order": "antiferromagnetic"}, "notes_on_the_results": {"notes": ["Within 1.5 eV of the Fermi level the density of states, per eV and atom and averaged over about 0.1 eV, is highest (1.87) at −1.35 eV. Within 1.5 eV of the Fermi level it is lowest (0.57) at −0.05 eV."]}, "run_times": {"this_property": ["Our DFT code, r²SCAN single point with density of states (10 atoms, 256 k-points, 1,470-point k-mesh for the density of states, spin-polarised): 56 s on 16 vCPUs (Intel Xeon)."]}}